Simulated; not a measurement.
{"formula": "PdB2S4O16", "space_group": "P-1", "property": "dielectric response", "method": {"name": "r²SCAN perturbation theory for the field, and r²SCAN+rVV10 finite displacements for the vibrations, at 0 K", "program": "dft", "known_error": "In our tests against measurements, in r²SCAN, electronic permittivities under 5, in transition metals' compounds, were typically 10% off (4 crystals), and static ones under 20 were 4% off (85, mostly measured at room temperature)."}, "notes": ["The indices and the reflectance, at normal incidence, hold well below the gap and above the vibrations, and the polarisability is by Clausius and Mossotti's relation. A single permittivity is a mean over directions, and the single index and the reflectance follow from the mean electronic permittivity. The principal indices are listed lowest first, and the birefringence is their spread.", "Tensors have x along a and y in the plane of a and b, and a Born tensor is that of the atom at its site's listed position, with a row for each direction of the field. An element's sites are numbered in the structure's order.", "The listed frequencies are harmonic, at Γ and transverse, with each degenerate set given once. Stability away from Γ wasn't calculated.", "The remaining notes are on the crystal's structure and ground state.", "In our tests on compounds of Rh, Ir, Pd, Pt or Au with oxygen or a halogen, the gap in r²SCAN+rVV10 was typically 30 to 50% narrower than HSE06's, which may itself be too wide."], "values": {"static_permittivity": 4.57, "electronic_permittivity": 2.69, "ionic_permittivity": 1.88, "refractive_index": 1.64, "principal_refractive_indices": [1.539, 1.657, 1.717], "birefringence": 0.178, "reflectance_below_the_gap": 0.059, "electronic_polarisability_Å3_per_formula_unit": 24.1, "static_permittivity_tensor": [[3.21, -0.14, 0.56], [-0.14, 5.26, -0.46], [0.56, -0.46, 5.23]], "electronic_permittivity_tensor": [[2.44, -0.01, 0.18], [-0.01, 2.77, -0.07], [0.18, -0.07, 2.85]], "born_charges_e": [{"site": "Pd", "mean": 1.99, "tensor": [[1.36, -0.08, 0.66], [-0.23, 2.01, -0.07], [0.85, -0.22, 2.59]]}, {"site": "B", "mean": 2.8, "tensor": [[1.99, -0.23, 0.44], [-0.03, 3.28, -0.54], [-0.34, 0.38, 3.13]]}, {"site": "S1", "mean": 3.78, "tensor": [[2.69, -0.05, 0.55], [0.15, 4.33, -0.78], [-0.22, -0.6, 4.33]]}, {"site": "S2", "mean": 3.78, "tensor": [[3.79, -0.31, -0.12], [0.59, 3.63, 0.43], [0.94, -0.39, 3.92]]}, {"site": "O1", "mean": -1.39, "tensor": [[-1.63, 0.08, -0.71], [-0.3, -0.72, -0.4], [-1.24, -0.05, -1.81]]}, {"site": "O2", "mean": -1.74, "tensor": [[-1.29, 0.64, -0.74], [0.94, -1.99, 1.26], [-0.68, 0.89, -1.93]]}, {"site": "O3", "mean": -1.37, "tensor": [[-0.56, 0.02, -0.09], [-0.48, -1.92, 1.03], [0.43, 1.13, -1.64]]}, {"site": "O4", "mean": -1.55, "tensor": [[-1.25, -0.3, 0.34], [-0.62, -1.71, 0.76], [0.59, 0.76, -1.68]]}, {"site": "O5", "mean": -1.57, "tensor": [[-0.86, -0.09, -0.2], [-0.11, -1.65, -0.68], [-0.03, -0.96, -2.19]]}, {"site": "O6", "mean": -1.69, "tensor": [[-1.13, 0.35, 0.05], [0.32, -2.4, -0.92], [0.07, -0.95, -1.53]]}, {"site": "O7", "mean": -1.01, "tensor": [[-0.97, -0.27, -0.19], [-0.35, -1.12, -0.02], [-0.16, -0.03, -0.94]]}, {"site": "O8", "mean": -1.05, "tensor": [[-1.46, 0.2, 0.34], [0.01, -0.73, -0.11], [0.22, -0.06, -0.98]]}], "infrared_active_frequencies_cm-1": [80, 127, 153, 162, 190, 213, 226, 265, 312, 315, 380, 393, 431, 457, 514, 528, 554, 565, 607, 624, 649, 732, 848, 880, 907, 956, 976, 1012, 1095, 1112, 1156, 1371, 1380], "permittivity_that_each_adds": [0.04, 0.08, 0.05, 0.03, 0.03, 0.01, 0.07, 0.02, 0.0, 0.02, 0.0, 0.0, 0.03, 0.01, 0.11, 0.14, 0.09, 0.07, 0.03, 0.07, 0.01, 0.01, 0.05, 0.15, 0.17, 0.01, 0.31, 0.11, 0.03, 0.06, 0.01, 0.04, 0.02], "other_optical_frequencies_cm-1": [68, 79, 104, 121, 141, 168, 216, 256, 266, 321, 345, 395, 406, 463, 475, 519, 537, 564, 603, 612, 642, 711, 851, 887, 922, 964, 983, 992, 1065, 1109, 1173, 1380, 1394], "highest_polar_longitudinal_frequency_cm-1": 1418}, "structure": {"cell": {"a": 5.294, "b": 7.163, "c": 7.909, "alpha": 73.63, "beta": 78.81, "gamma": 92.91}, "sites": [["Pd", "1a", 0, 0, 0], ["B", "2i", 0.1022, 0.2787, 0.4781], ["S", "2i", 0.0754, 0.4266, 0.7605], ["S", "2i", 0.2669, 1.0117, 0.3128], ["O", "2i", 0.0639, 0.0832, 0.2145], ["O", "2i", 0.1158, 0.4369, 0.3119], ["O", "2i", 0.1074, 0.7366, 0.109], ["O", "2i", 0.168, 0.8069, 0.4468], ["O", "2i", 0.2147, 0.3568, 0.6038], ["O", "2i", 0.2818, 0.1398, 0.4364], ["O", "2i", 0.2648, 0.5151, 0.8257], ["O", "2i", 0.5152, 1.0035, 0.2128]], "relaxed_in": "r²SCAN+rVV10", "starting_structure": "a guess, made by putting other elements into another crystal's structure, and relaxing or resizing it with learned potentials"}, "ground_state": {"method": "r²SCAN+rVV10", "program": "dft", "energy_above_hull_meV_per_atom": 6, "magnetic_order": "none"}, "notes_on_the_results": {"notes": ["Light that passes straight through the layers has indices of 1.654 and 1.715, which differ by 0.061.", "For a field straight across the layers the static permittivity is 3.07. Of the 1.88 that the ions add to the mean permittivity, 0.31 comes from the vibration at 976 cm⁻¹ (kinetic energy 66% O and 29% S), 0.17 from that at 907 cm⁻¹ (68% O and 27% B) and 0.15 from that at 880 cm⁻¹ (63% O and 34% B). The lowest vibration that adds 0.1 or more is at 514 cm⁻¹ (67% O, 20% S and 11% B), and adds 0.11. The polar vibrations' mean frequency, weighted by what each adds and taken over inverse squares, is 361 cm⁻¹. That leaves out those under 127 cm⁻¹, which together add only 0.04.", "The lowest optical vibration's kinetic energy is 87% O and 11% S, and the highest one's 57% O and 42% S.", "The structure's symmetry forbids piezoelectricity."]}, "run_times": {"this_property": ["r²SCAN+rVV10 finite-difference Γ-point phonons with their ground state (23 atoms, 60 k-points): 5.1 min on 16 vCPUs (AMD EPYC).", "r²SCAN DFPT permittivity and Born charges with their ground state (23 atoms, 60 k-points, further k-points of its own for the field's response): 21 s on 16 vCPUs (AMD EPYC).", "Together these used 87 vCPU-minutes."]}}